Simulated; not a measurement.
{"formula": "InSn2Bi", "space_group": "Pmmn", "property": "band gap", "method": {"name": "HSE06, without phonons or spin–orbit coupling, but for the values that name the coupling", "program": "dft", "known_error": "In our tests HSE06 closed several narrow gaps, of up to 0.3 eV, and an optical one of 0.75 eV. A zero can also be false where the real crystal has a lower symmetry."}, "values": {"band_gap_eV": 0.0, "band_gap_with_spin_orbit_eV": 0.0}, "structure": {"origin_choice": 2, "cell": {"a": 3.284, "b": 6.121, "c": 11.2}, "sites": [["In", "2a", 0.25, 0.25, 0.134], ["Sn", "2a", 0.25, 0.25, 0.6181], ["Sn", "2b", 0.25, 0.75, 0.6238], ["Bi", "2b", 0.25, 0.75, 0.1221]], "relaxed_in": "r²SCAN+rVV10", "starting_structure": "a calculated one from the Alexandria database"}, "ground_state": {"method": "r²SCAN+rVV10", "program": "dft", "energy_above_hull_meV_per_atom": 68, "band_gap_eV": 0.0, "band_gap_with_spin_orbit_eV": 0.0, "magnetic_order": "none"}, "notes_on_the_results": {"notes": ["When HSE06 is made self-consistent with spin–orbit coupling, there is still no gap.", "The remaining notes are on the crystal's structure and ground state.", "The crystal's relaxation began in space group P2_1/m with 8 atoms in the primitive cell, and ended within 0.03 Å of the higher symmetry of space group Pmmn."]}, "run_times": {"this_property": ["HSE06 single point with band energies (8 atoms, 72 k-points, bands at 9 k-points): 2.6 min on 16 vCPUs (AMD EPYC).", "r²SCAN+SOC single point with band energies (8 atoms, 112 k-points, with a search for the band edges over many further k-points): 22 s on 16 vCPUs (AMD EPYC).", "HSE06+SOC single point with band energies (8 atoms, 72 k-points, bands at 3 k-points): 8.5 min on 32 vCPUs (AMD EPYC).", "r²SCAN single point (8 atoms, 40 k-points): 10 s on 4 vCPUs (AMD EPYC).", "r²SCAN single point (8 atoms, 396 k-points): 10 s on 16 vCPUs (AMD EPYC).", "r²SCAN single point with band energies (8 atoms, 192 k-points, bands at 291 k-points): 17 s on 16 vCPUs (AMD EPYC).", "Together these used 5.5 vCPU-hours."]}}